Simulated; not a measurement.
{"reaction": "HfCl3(OtBu) → HfCl3(OH) + Me2C=CH2", "what": "Loss of an alkene from OtBu in (tert-butoxo)trichlorohafnium, in the gas", "ligands": {"OtBu": "tert-butoxo", "OH": "hydroxo"}, "about": "Each species is calculated as one uncharged molecule in vacuum, in its lowest form found, whatever its form in a real solid, liquid or vapour. Molecules are chosen to fill series, and some have never been made.", "series": ["Loss of an alkene from OtBu in MCl3(OtBu), in the gas", "Loss of an alkene from X in HfCl3X, in the gas", "Loss of an alkene from OtBu in Hf(OtBu)Z3, in the gas"], "method": {"program": "Our DFT code, in Gaussian basis sets, with all electrons and scalar relativity (X2C).", "structures": "Shapes, conformers and spins were searched with the learned potential OrbMol-v2. The lowest few of each spin were then relaxed in PBE0-D3(BJ), which also gave the harmonic vibrations. That used x2c-TZVPPall on C and H, and the energies' basis on other atoms.", "energies": "Single points on those structures, each with a search for lower electronic states, in x2c-TZVPPall (quadruple zeta from K on) with added diffuse functions, and with no counterpoise correction. Open shells are unrestricted, and so is a singlet where that lowers it. Each species has the spin that is lowest in ωB97M-V, which is the main method. ωB97M(2) is a double hybrid.", "CCSD(T)": "On restricted Hartree–Fock orbitals, in x2c-TZVPPall, plus MP2's change on going to x2c-QZVPPall with added diffuse functions. Hf to Hg instead have cc-pwCVTZ-PP and cc-pwCVQZ-PP, with core potentials. The valence is correlated, with any shells just under it, and the rest is frozen. It isn't extrapolated to a complete basis.", "ωB97M-V in PySCF": "A repeat in a second code, PySCF, on the same structures, in def2-TZVPPD, which has core potentials beyond Kr and otherwise no relativity.", "thermal_terms": "An ideal gas at 1 bar, of rigid rotors with PBE0-D3(BJ)'s unscaled harmonic vibrations. The entropy of modes under about 100 cm⁻¹ is damped by Grimme's formula. Only one conformer counts, so entropies and free energies of floppy molecules are rough. All the methods share these terms, and the spin–orbit shift.", "charges_and_bond_orders": "Intrinsic charges and spin populations come from our DFT code's own form of intrinsic atomic orbitals, and bond orders are Wiberg–Mayer indices in similar orbitals.", "spin_orbit_coupling": "Its shift is that of self-consistent two-component PBE0, in a triple-zeta basis with spin–orbit core potentials on heavy atoms. A light degenerate radical has its first-order lowering instead, and a free F, Cl or Br atom has its hydride's shift plus that lowering (an atom's from our DFT code's built-in PBE atom)."}, "check_against_measurements": "This kind of step is unchecked, as the check had no such case. On 16 measured enthalpies of reductive elimination (of H2, CH4, SiH4 or a halogen, mostly from groups 13 and 14), ωB97M-V is off by a mean of 11 kJ/mol (3.7%), and passes the marks that were set beforehand.", "check_of_the_search": "Of 139 random reactions that were searched again, with 2.5 times the effort and other random starts, 0 of 263 species and 2 of 32 saddles came out over 4 kJ/mol lower. The largest fall in a barrier was 41 kJ/mol (13%). The reaction enthalpies moved by a mean of 0.1 kJ/mol (0.04%). That leaves out 1 whose repeat hadn't ended.", "products_less_reactants": {"enthalpy_at_298_K_kJ_per_mol": {"ωB97M-V": 80.9, "PBE0-D3(BJ)": 87.5, "r²SCAN-D4": 84.3, "ωB97M(2)": 89.6, "CCSD(T)": 84.3, "ωB97M-V in PySCF": 81.2}, "agreement": "The 6 values agree on its sign. They span 9 kJ/mol, or 11% of ωB97M-V's.", "its_parts_kJ_per_mol": {"ωB97M-V electronic energy": 92.7, "spin–orbit shift": 0.0, "PBE0-D3(BJ) zero-point energy": -14.4, "heating to 298 K": 2.6}, "PBE0-D3(BJ)_entropy_at_298_K_J_per_mol_K": 186, "ωB97M-V_Gibbs_energy_at_1_bar_kJ_per_mol": {"298 K": 26, "500 K": -15, "700 K": -56}, "D3(BJ)_dispersion's_part_of_PBE0's_value_kJ_per_mol": 14.6}, "barrier": {"path": "One step, in the reactant's spin, in which a hydrogen moves from the alkyl group's second carbon to the ligand's donor atom, whose bond to that group breaks. No other mechanism was searched, and one may be faster.", "search": "It's the lowest found in 16 tries with the learned potential OrbMol-v2, refined in PBE0-D3(BJ). Only the potential's own saddle, which lies close by, was followed downhill to both sides.", "check_against_measurements": "This kind of step is unchecked, as the check had no such case. A check on 9 measured activation energies (of β-hydride elimination from alkyls of B, Al and Ga, and of the decay of SiH4, Si2H6 and GeH4) missed its marks, as only 5 gave a saddle in PBE0. With ωB97M-V added for such saddles, 9 of the same cases give one, and ωB97M-V is off by a mean of 10 kJ/mol (6.3%), and most on Si2H6, whose saddle lies under its products. Its changes between like molecules are 83% off, and too few are clear for a verdict.", "from_the_separate_reactants_to_the_saddle_without_tunnelling": {"enthalpy_at_298_K_kJ_per_mol": {"ωB97M-V": 205.9, "PBE0-D3(BJ)": 203.7, "r²SCAN-D4": 187.7, "ωB97M(2)": 205.9, "CCSD(T)": 216.2, "ωB97M-V in PySCF": 207.6}, "agreement": "The 6 values agree on its sign. They span 28 kJ/mol, or 14% of ωB97M-V's.", "its_parts_kJ_per_mol": {"ωB97M-V electronic energy": 221.9, "spin–orbit shift": -0.1, "PBE0-D3(BJ) zero-point energy": -16.9, "heating to 298 K": 1.0}, "PBE0-D3(BJ)_entropy_at_298_K_J_per_mol_K": 15, "ωB97M-V_Gibbs_energy_at_1_bar_kJ_per_mol": {"298 K": 201, "500 K": 198, "700 K": 195}, "D3(BJ)_dispersion's_part_of_PBE0's_value_kJ_per_mol": -3.7}, "saddle_in_PBE0-D3(BJ)": {"imaginary_wavenumber_cm⁻¹": 759, "breaking": [{"bond": "C–H", "length_Å": 1.175, "order": 0.61}, {"bond": "O–C", "length_Å": 2.44, "order": 0.1}], "forming": [{"bond": "O–H", "length_Å": 1.638, "order": 0.14}], "moving_hydrogen's_intrinsic_charge_e": 0.32, "centre's_intrinsic_charge_e": 1.27, "atoms_Å": "Hf 0.000 0.000 0.000; Cl -0.187 -1.254 -2.012; Cl -2.178 0.444 0.809; Cl 1.433 -0.969 1.599; C 0.889 2.062 -3.439; C -0.029 2.795 -2.559; C -1.442 2.393 -2.517; C 0.415 3.924 -1.828; O 0.663 1.590 -0.553; H 0.716 0.988 -3.386; H 1.931 2.302 -3.241; H 0.648 2.383 -4.463; H -1.918 2.683 -1.582; H -1.935 2.953 -3.325; H -1.580 1.331 -2.710; H 0.688 3.176 -0.965; H -0.351 4.598 -1.456; H 1.338 4.388 -2.159"}}, "rates": {"method": "Transition-state theory for this one path, with no tunnelling or recrossing. It's capped where the step or its reverse would outrun the collisions of hard spheres 5 Å across. It's the forward rate alone, in the high-pressure limit, so a small molecule at a reactor's pressure can be far slower, and a surface far faster. The rates aren't checked against measurements, and an error of 10 kJ/mol changes one 8-fold at 300 °C. The methods share their entropies, whose error can be tenfold too, and isn't in the spread.", "200 °C": {"log10_of_the_rate_per_s": {"ωB97M-V": -9.0, "PBE0-D3(BJ)": -8.7, "r²SCAN-D4": -6.9, "ωB97M(2)": -9.0, "CCSD(T)": -10.1}, "spread_across_methods_in_powers_of_ten": 3.1, "in_ωB97M-V": {"set_by": "the saddle", "ΔH_kJ_per_mol": 206, "log10_of_the_prefactor_of_exp(−ΔH/RT)_per_s": 13.8}}, "300 °C": {"log10_of_the_rate_per_s": {"ωB97M-V": -4.9, "PBE0-D3(BJ)": -4.7, "r²SCAN-D4": -3.2, "ωB97M(2)": -4.9, "CCSD(T)": -5.8}, "spread_across_methods_in_powers_of_ten": 2.6, "in_ωB97M-V": {"set_by": "the saddle", "ΔH_kJ_per_mol": 206, "log10_of_the_prefactor_of_exp(−ΔH/RT)_per_s": 13.9}}, "400 °C": {"log10_of_the_rate_per_s": {"ωB97M-V": -2.1, "PBE0-D3(BJ)": -1.9, "r²SCAN-D4": -0.6, "ωB97M(2)": -2.1, "CCSD(T)": -2.8}, "spread_across_methods_in_powers_of_ten": 2.2, "in_ωB97M-V": {"set_by": "the saddle", "ΔH_kJ_per_mol": 206, "log10_of_the_prefactor_of_exp(−ΔH/RT)_per_s": 13.9}}}, "species": [{"species": "HfCl3(OtBu)", "name": "(tert-butoxo)trichlorohafnium", "formula": "C4H9Cl3HfO", "spin": "singlet", "starts_relaxed": {"by the learned potential": 24, "by DFT, until clearly higher": 2}, "in_PBE0-D3(BJ)": {"bonds_to_the_centre": [{"ligand": "Cl", "count": 3, "distances_Å": {"Hf–Cl": 2.328}, "bond_order": 1.0, "relaxed_force_constant_N_per_m": 241, "ligand's_intrinsic_charge_e": -0.36}, {"ligand": "OtBu", "count": 1, "distances_Å": {"Hf–O": 1.855}, "bond_order": 1.19, "relaxed_force_constant_N_per_m": 505, "ligand's_intrinsic_charge_e": -0.22}], "angles_degrees": {"Cl–Hf–Cl": [111], "Cl–Hf–O": [108]}, "centre's_charge_e": {"intrinsic": 1.31, "Bader": 2.49}, "dipole_moment_D": 3.78, "highest_filled_level_eV": -8.9, "orbital_gap_eV": 7.72, "zero_point_energy_kJ_per_mol": 339.1, "entropy_at_298_K_J_per_mol_K": 492, "strongest_harmonic_infrared_bands_[cm⁻¹,km/mol]": [[382, 165], [1090, 396], [1215, 275], [1395, 49], [3143, 102]], "atoms_Å": "Hf 0.000 0.000 0.000; Cl 0.903 -1.821 -1.135; Cl -2.192 -0.441 0.649; Cl 1.312 0.553 1.843; C 0.723 2.097 -3.317; C -0.008 2.546 -2.064; C -1.454 2.902 -2.365; C 0.714 3.697 -1.385; O -0.016 1.450 -1.157; H 0.218 1.241 -3.767; H 1.748 1.809 -3.079; H 0.751 2.905 -4.049; H -1.978 3.178 -1.449; H -1.500 3.744 -3.057; H -1.970 2.054 -2.817; H 1.736 3.411 -1.133; H 0.198 3.984 -0.468; H 0.751 4.563 -2.048"}}, {"species": "HfCl3(OH)", "name": "trichloro(hydroxo)hafnium", "formula": "HCl3HfO", "spin": "singlet", "starts_relaxed": {"by the learned potential": 24, "by DFT, until clearly higher": 3}, "in_PBE0-D3(BJ)": {"bonds_to_the_centre": [{"ligand": "Cl", "count": 3, "distances_Å": {"Hf–Cl": 2.321}, "bond_order": 1.02, "relaxed_force_constant_N_per_m": 248, "ligand's_intrinsic_charge_e": -0.35}, {"ligand": "OH", "count": 1, "distances_Å": {"Hf–O": 1.87}, "bond_order": 1.14, "relaxed_force_constant_N_per_m": 495, "ligand's_intrinsic_charge_e": -0.3}], "angles_degrees": {"Cl–Hf–Cl": [110], "Cl–Hf–O": [109]}, "centre's_charge_e": {"intrinsic": 1.35, "Bader": 2.52}, "dipole_moment_D": 2.77, "highest_filled_level_eV": -9.31, "orbital_gap_eV": 7.9, "zero_point_energy_kJ_per_mol": 41.4, "entropy_at_298_K_J_per_mol_K": 388, "strongest_harmonic_infrared_bands_[cm⁻¹,km/mol]": [[148, 19], [202, 295], [387, 170], [747, 133], [4019, 358]], "atoms_Å": "Hf 0.000 0.000 0.000; Cl 0.338 -1.470 -1.764; Cl 0.078 2.184 -0.780; Cl -2.062 -0.416 0.981; O 1.346 -0.246 1.275; H 2.031 -0.372 1.922"}}, {"species": "Me2C=CH2", "name": "isobutene", "formula": "C4H8", "smiles": "C=C(C)C", "spin": "singlet"}], "run_times": ["search over shapes, conformers and spins, with the learned potential OrbMol-v2, 3 runs (6 to 18 atoms): 18 to 87 s each on 4 vCPUs (AMD EPYC, Intel Xeon).", "PBE0-D3(BJ) relaxations and vibrations, in our DFT code (18 atoms): 519 s on 8 vCPUs (AMD EPYC).", "single points in four functionals, with PBE0's charges and bond orders, in our DFT code, 2 runs (18 atoms): 199 to 221 s each on 8 vCPUs (AMD EPYC).", "PBE0-D3(BJ) relaxations and vibrations, in our DFT code, 2 runs (6 to 12 atoms): 16 to 348 s each on 4 vCPUs (AMD EPYC).", "single points in four functionals, with PBE0's charges and bond orders, in our DFT code, 2 runs (6 to 12 atoms): 53 to 71 s each on 4 vCPUs (AMD EPYC).", "PBE0 single points without and with spin–orbit coupling, in our DFT code, 2 runs (18 atoms): 23 to 27 s each on 8 vCPUs (AMD EPYC).", "CCSD(T) in a triple-zeta basis, and MP2 in a quadruple-zeta one, in our DFT code, 2 runs (18 atoms): 511 to 722 s each on 32 vCPUs (AMD EPYC).", "PBE0 single points without and with spin–orbit coupling, in our DFT code, 2 runs (6 to 12 atoms): 4 to 6 s each on 4 vCPUs (AMD EPYC).", "CCSD(T) in a triple-zeta basis, and MP2 in a quadruple-zeta one, in our DFT code (6 atoms): 36 s on 16 vCPUs (AMD EPYC).", "CCSD(T) in a triple-zeta basis, and MP2 in a quadruple-zeta one, in our DFT code (12 atoms): 16 s on 8 vCPUs (AMD EPYC).", "search for the saddle point, with the learned potential OrbMol-v2 (18 atoms): 237 s on 4 vCPUs (AMD EPYC).", "PBE0-D3(BJ) saddle search and vibrations, in our DFT code (18 atoms): 324 s on 8 vCPUs (AMD EPYC)."]}